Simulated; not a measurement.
{"formula": "C7H5BrN2", "space_group": "P2_1/c", "property": "spin–orbit splittings at the band edges", "method": {"name": "r²SCAN with spin–orbit coupling", "program": "dft", "known_error": "In our tests on 11 semiconductors with no atom heavier than tellurium, r²SCAN's split-off energies were typically 5% under the measured ones (in Carrier and Wei, arXiv:cond-mat/0403409), while its gaps are usually too narrow, and its spin splittings have had only one test against measurement (Sakano et al., arXiv:1205.3005)."}, "notes": ["The bands, and so the gap, were made self-consistent with spin–orbit coupling, with no atom moved.", "The crystal has an inversion, which with time reversal keeps every level twofold, so no band's spins are split.", "Coordinates of k are in the reciprocal axes of the conventional cell.", "The remaining notes are on the crystal's structure and ground state.", "In a crystal of molecules, the gap in r²SCAN+rVV10 was typically 35 to 45% narrower than by G₀W₀ in our tests."], "values": {"r²SCAN_gap_without_the_coupling_eV": 3.23, "r²SCAN_gap_with_the_coupling_eV": 3.24, "valence_top_at": "near k = (0.21, 0, 0.46)", "conduction_bottom_at": "near k = (0.35, 0, 0.4)", "valence_spin_splitting_meV": 0, "valence_spin_splitting_coefficient_α_eV_Å": 0, "conduction_spin_splitting_meV": 0, "conduction_spin_splitting_coefficient_α_eV_Å": 0}, "structure": {"cell": {"a": 8.861, "b": 13.166, "c": 5.741, "beta": 103.55}, "sites": [["C", "4e", 0.0492, 0.0943, 0.296], ["C", "4e", 0.0538, 0.1435, 0.5188], ["C", "4e", 0.1028, 0.6558, 0.9645], ["C", "4e", 0.1931, 0.6136, 0.1686], ["C", "4e", 0.1996, 0.1627, 0.6669], ["C", "4e", 0.3101, 0.0888, 0.3553], ["C", "4e", 0.3264, 0.1341, 0.5802], ["H", "4e", 0.1389, 0.5314, 0.4622], ["H", "4e", 0.1434, 0.6902, 0.8197], ["H", "4e", 0.2135, 0.1965, 0.8425], ["H", "4e", 0.3177, 0.6063, 0.2219], ["H", "4e", 0.4114, 0.0677, 0.2908], ["N", "4e", 0.1025, 0.5778, 0.315], ["N", "4e", 0.1717, 0.0677, 0.213], ["Br", "4e", 0.4704, 0.655, 0.7261]], "relaxed_in": "r²SCAN+rVV10", "starting_structure": "a measured one from the Crystallography Open Database"}, "ground_state": {"method": "r²SCAN+rVV10", "program": "dft", "energy_above_hull_meV_per_atom": 296, "magnetic_order": "none"}, "notes_on_the_results": {"notes": ["Without the coupling, neither edge is a threefold level that lies clear of the other bands, so no split-off energy is given."]}, "run_times": {"this_property": ["r²SCAN single point, 2 runs (60 atoms): 9 s (20 k-points) and 24 s (72 k-points) on 16 vCPUs (Intel Xeon).", "r²SCAN single point with band energies, 3 runs (60 atoms, 20 k-points): from 17 s (bands at 35 k-points) to 48 s (bands at 59 k-points) on 16 vCPUs (Intel Xeon), summing to 90 s.", "r²SCAN+SOC single point with band energies (60 atoms, 20 k-points, with a search for the band edges over many further k-points): 29 s on 16 vCPUs (Intel Xeon).", "Together these used 41 vCPU-minutes."]}}